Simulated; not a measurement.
{"formula": "Ti6Sb2P", "space_group": "P-62m", "property": "Mössbauer parameters", "of": {"nucleus": "121Sb"}, "method": {"name": "r²SCAN", "program": "dft", "known_error": "In our tests its isomer shifts missed 16 measured ones by 0.5 mm/s on average, and its quadrupole couplings missed 83 measured ones of various elements, three of them Sb's, by 10% in the median."}, "notes": ["The parameters are for atoms at rest. Velocities are for the γ ray of 37.13 keV. The coupling is eQVzz, for the ground level's tabulated quadrupole moment Q of −543 mb (Stone, IAEA, INDC(NDS)-0833, 2021).", "The isomer shift is against InSb, from the density at the nucleus by a straight line that is fitted to the measured shifts of 16 sites. In our tests that line put InSb itself at +0.47 mm/s, and not at zero. How well it ranks similar crystals hasn't been tested.", "Spin–orbit coupling is left out, which can move the gradients at and beside Sb. In our tests it moved some heavy elements' by next to nothing, and Bi's in Bi₂Se₃ by over half."], "values": {"sites": {"Sb": {"isomer_shift_mm_per_s": 2.2, "quadrupole_coupling_mm_per_s": -1.75, "Vzz_1e21_V_per_m2": 3.99, "asymmetry": 0, "Vzz_axis": "along c"}}}, "structure": {"cell": {"a": 7.084, "c": 3.599}, "sites": [["Ti", "3f", 0.237, 0, 0], ["Ti", "3g", 0.6263, 0, 0.5], ["Sb", "2c", "1/3", "2/3", 0], ["P", "1b", 0, 0, 0.5]], "relaxed_in": "r²SCAN", "starting_structure": "a calculated one from the Open Quantum Materials Database"}, "ground_state": {"method": "r²SCAN", "program": "dft", "energy_above_hull_meV_per_atom": 0, "magnetic_order": "none"}, "notes_on_the_results": {"notes": ["By Löwdin's projections, Sb's valence shell holds 1.52 s and 3.92 p electrons, of which the p orbital along the axis of Vzz holds 1.27 electrons, and the two across it 1.32 each on average. These counts move charge from anions to cations, so they compare only between sites with like neighbours, and to about 0.03 electron. In our tests an imbalance of under 0.2 electron followed the gradient poorly. In a few test crystals an s electron was worth about −19 mm/s of shift, and a p electron +1."]}, "run_times": {"this_property": ["r²SCAN single point with electric field gradients (9 atoms, 3,312 k-points): 20 s on 16 vCPUs (AMD EPYC).", "r²SCAN single point with electric field gradients (9 atoms, 1,458 k-points): 27 s on 4 vCPUs (AMD EPYC).", "r²SCAN single point (9 atoms, 686 k-points): 25 s on 4 vCPUs (AMD EPYC).", "Together these used 8.8 vCPU-minutes."]}}